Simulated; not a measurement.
{"formula": "FeCo4Ir", "space_group": "P4/mmm", "property": "optical response and colour of a metal", "method": {"name": "r²SCAN", "program": "dft", "known_error": "In our tests on 21 metals, its reflectance near 633 nm missed the measured one by 4 percentage points in the median, but by 19 to 28 in copper, TiN and AuAl₂, and in an earlier test by 38 in VN."}, "notes": ["The spectrum is that of independent particles, without local fields or spin–orbit coupling. The free electrons' damping isn't calculated, but taken as 0.1 eV. The transitions between bands are smeared by 0.1 eV, and their lifetimes, which would smooth peaks and dips, are left out.", "A reflectance is a flat surface's at normal incidence, and the colour is that of its mirror reflection in daylight. They and ε are means over polarisations. The film is free-standing and has that mean ε, and the sunlight is AM1.5G. The sphere is far smaller than the wavelength, and a value for a range is a mean over photon energy. The dip is the lowest clear local minimum from 390 to 750 nm, and its place is only rough.", "These are the figures of the magnetic order that is given, and can change much with that order. The plasma energy and colour can be far off if the moments are false.", "The lowest plasmon is taken as the first energy at which ε₁ rises through zero with an ε₂ under 2, or under 5 if that zero is sharp. The strongest peak of energy loss can lie far higher. Over 8 eV ε₁ often grazes zero, so the plasmon can be many eV wide, and another zero could have counted. Its energy hasn't been tested against measurement.", "The remaining notes are on the crystal's structure and ground state.", "r²SCAN puts the magnetic metals Cr, Fe and Co too low in energy beside many of their compounds, so one that has been made can seem unstable, most of all where that element is among its competing phases.", "The magnetic orders were compared without spin–orbit coupling, which is strong on Ir, and can change which is lowest.", "r²SCAN can give a metal moments that are too large, or that the real one lacks, and can choose the wrong order."], "caution": "The crystal's structure or ground state is in some doubt; see the notes after the results.", "values": {"unscreened_plasma_energy_of_free_electrons_eV": 6.24, "least_unscreened_plasma_energy_over_polarisations_eV": 5.87, "polarisation_of_plasmon_and_onset": "none, as they are those of the mean ε", "lowest_plasmon_eV": 14.87, "interband_onset_eV": null, "reflectance_percent": {"450 nm": 54, "550 nm": 50, "633 nm": 58, "650 nm": 61}, "permittivity_at_633_nm": {"ε1": -5.6, "ε2": 16}, "dip_in_reflectance": {"wavelength_nm": 520, "reflectance_percent": 49}, "interband_ε2": {"0.5 eV": 77, "0.75 eV": 57, "1 eV": 40, "1.25 eV": 27, "1.5 eV": 21, "2 eV": 15, "3 eV": 20, "5 eV": 5.8}, "plasmonic_quality_−ε1/ε2_at_633_nm": 0.36, "colour_CIELAB": {"L*": 77, "a*": 6, "b*": -2, "C*": 6}, "sunlight_absorbed_by_an_opaque_piece_percent": 34, "daylight_through_a_10_nm_film_percent": 27, "width_of_hyperbolic_range_eV": 0.0, "absorption_of_a_small_sphere_in_water_um2_per_um3": {"400 to 700 nm": 14, "700 to 1350 nm": 4.3}, "mean_interband_ε2_from_800_to_2500_nm": 42}, "structure": {"cell": {"a": 2.84, "c": 8.798}, "sites": [["Fe", "1a", 0, 0, 0], ["Co", "2g", 0, 0, 0.3175], ["Co", "2h", 0.5, 0.5, 0.1607], ["Ir", "1d", 0.5, 0.5, 0.5]], "relaxed_in": "r²SCAN", "starting_structure": "a calculated one from the Alexandria database"}, "ground_state": {"method": "r²SCAN", "program": "dft", "energy_above_hull_meV_per_atom": 23, "magnetic_order": "ferromagnetic"}, "notes_on_the_results": {"notes": ["The free electrons' plasma energy is 6.24 eV (6.4 across c and 5.9 along c). The mean ε₁ first rises through zero at 2.25 eV, but with an ε₂ of 16 that is too damped to count as a plasmon. The lowest zero that is sharp, or has little loss, is the plasmon at 14.87 eV. By axis, the lowest plasmons are: none under 8 eV (a zero at 2.28 eV is too damped) across c and 7.39 eV (a zero at 2.15 eV is too damped) along c.", "Up to 8 eV, the mean ε₂ of the transitions between bands has local peaks of 20 at 2.8 eV and 4.9 at 7.6 eV. It is already over 1 at 0.3 eV, the lowest energy that is looked at, so no onset is given. A clear window, in which it stays under 1 just above the plasmon, is looked for only where the plasmon lies under 5 eV.", "The absorption of a small sphere of it in water has no strong, clear peak between 0.5 and 5 eV, but rises to 88 μm² per μm³ by 5 eV. The sphere's plasmon needs ε₁ near −3.5 and a small ε₂.", "From 7.08 eV to 7.38 eV, ε₁ is negative for one polarisation and positive for another, and that is the widest of several such stretches. But to count as hyperbolic it has to be larger in size than ε₂ in both, and no such range is 0.05 eV wide. Within that stretch it comes nearest at 7.24 eV, where ε is 0.62 + 4.1i across c and −0.65 + 4.2i along c.", "The remaining notes are on the crystal's structure and ground state.", "The crystal's relaxation moved far from the starting structure.", "The crystal's relaxation began in space group Pmmm with 6 atoms in the primitive cell, and ended within 0.03 Å of the higher symmetry of space group P4/mmm."]}, "run_times": {"this_property": ["r²SCAN single point with independent-particle optics (6 atoms, 1,152 k-points, 113 bands, k·p interpolation between the k-points, spin-polarised): 2.8 min on 4 vCPUs (AMD EPYC)."]}}